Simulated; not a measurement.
{"formula": "K4Au2BiSb", "space_group": "Amm2", "property": "band gap", "method": {"name": "HSE06, without phonons or spin–orbit coupling, but for the values that name the coupling", "program": "dft", "known_error": "In our tests on 150 semiconductors to which it gave 1 to 4 eV, HSE06 missed the measured gap by 0.3 eV on average, and was up to about 1 eV too narrow in ionic ones."}, "notes": ["The change that spin–orbit coupling makes to the gap is from HSE06 made self-consistent with it.", "In our tests on 16 gaps under 4 eV, HSE06 with the coupling was 0.2 eV narrower than measured on average, and it can be 1 eV narrower in an ionic crystal.", "Coordinates of k are in the reciprocal axes of the conventional cell."], "values": {"band_gap_eV": 1.47, "gap_type": "indirect", "valence_top_at": "zone-boundary point k = (0, 1, 0)", "conduction_bottom_at": "Γ", "least_direct_gap_eV": 1.59, "least_direct_gap_at": "Γ", "band_gap_with_spin_orbit_eV": 1.33, "least_direct_gap_with_spin_orbit_eV": 1.43}, "structure": {"cell": {"a": 6.516, "b": 10.476, "c": 7.861}, "sites": [["K", "4d", 0, 0.1686, 0], ["K", "4e", 0.5, 0.1719, 0.3448], ["Au", "4c", 0.2547, 0, 0.6789], ["Bi", "2a", 0, 0, 0.4013], ["Sb", "2b", 0.5, 0, 0.9493]], "relaxed_in": "r²SCAN+rVV10", "starting_structure": "a calculated one from the Open Quantum Materials Database"}, "ground_state": {"method": "r²SCAN+rVV10", "program": "dft", "energy_above_hull_meV_per_atom": 1, "band_gap_eV": 1.2, "band_gap_with_spin_orbit_eV": 1.07, "magnetic_order": "none"}, "run_times": {"this_property": ["HSE06 single point with band energies, 2 runs (8 atoms, bands at 2 k-points): 13 s (3×3×3 k-mesh) and 35 s (64 k-points) on 16 vCPUs.", "HSE06+SOC single point with band energies (8 atoms, 3×3×3 k-mesh, bands at 2 k-points): 1.7 min on 16 vCPUs (AMD EPYC).", "Together these used 40 vCPU-minutes."]}}